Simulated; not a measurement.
{"formula": "CuNb13O33", "space_group": "C2/m", "property": "point defect", "of": {"defect": "Ti on Nb's site", "site": ["Nb", "4i", 0.2927, 0, 0.8726]}, "method": {"name": "HSE06 supercell at one k-point, with the atoms held where r²SCAN left them after a search in PBEsol, and corrected for its size", "program": "VASP 6.6.1, with our DFT code for the band gap and the permittivities, and pydefect 0.10.1 for the correction"}, "notes": ["Where Ti has a partly filled d or f shell, its levels are less sure, since its structures and spins come from semilocal functionals, and a hybrid too can misplace such a shell.", "Only the nearest neighbours are listed, so longer bonds may be left out.", "The remaining notes are on the crystal's structure and ground state.", "r²SCAN binds monovalent Cu in oxides too weakly against divalent Cu and the metal, by about 0.1 eV for each Cu atom in our test against measurement. So it makes Cu₂O unstable against CuO and Cu, though the real one is stable.", "r²SCAN puts Cu's and Ag's filled d levels too high, so such a compound's gap is typically 0.8 to 1.5 eV too narrow, and can close."], "caution": "Some of these results are doubtful; see the notes after them.", "structure": {"cell": {"a": 22.619, "b": 3.811, "c": 15.502, "beta": 91.55}, "sites": [["Cu", "2a", 0, 0, 0], ["Nb", "2c", 0, 0, 0.5], ["Nb", "4i", 0.0694, 0, 0.7285], ["Nb", "4i", 0.088, 0, 0.1805], ["Nb", "4i", 0.1389, 0, 0.9665], ["Nb", "4i", 0.156, 0, 0.4082], ["Nb", "4i", 0.2242, 0, 0.6384], ["Nb", "4i", 0.2927, 0, 0.8726], ["O", "2d", 0, 0.5, 0.5], ["O", "4i", 0.0125, 0, 0.2116], ["O", "4i", 0.0345, 0, 0.6198], ["O", "4i", 0.0731, 0, 0.0486], ["O", "4i", 0.0825, 0, 0.4531], ["O", "4i", 0.102, 0, 0.8649], ["O", "4i", 0.129, 0, 0.2896], ["O", "4i", 0.1526, 0, 0.6931], ["O", "4i", 0.1821, 0, 0.113], ["O", "4i", 0.1959, 0, 0.5267], ["O", "4i", 0.2235, 0, 0.9307], ["O", "4i", 0.2512, 0, 0.3624], ["O", "4i", 0.2664, 0, 0.7637], ["O", "4i", 0.3201, 0, 0.5989], ["O", "4i", 0.3456, 0, 0.0028], ["O", "4i", 0.3884, 0, 0.8336], ["O", "4i", 0.4294, 0, 0.2536]], "relaxed_in": "r²SCAN", "starting_structure": "a measured one from the Crystallography Open Database"}, "values": {"host_band_gap_eV": 1.97, "stable_charges": null, "transition_levels": [{"charges": "0/-1", "above_valence_band_eV": null, "below_conduction_band_eV": null}]}, "ground_state": {"method": "r²SCAN", "program": "our DFT code", "energy_above_hull_meV_per_atom": 3, "magnetic_order": "none"}, "notes_on_the_results": {"notes": ["By its imaginary polar vibration the perfect crystal would distort at 0 K, and these numbers are for the undistorted form.", "Charges from +1 to −1 were calculated, in a supercell of 141 atoms whose images lie 11.4 Å apart. There, at one mean-value k-point, away from Γ, VASP relaxed eleven defect structures with PBEsol, and then, with r²SCAN, the best at each charge that the defect held. A relaxation stops, often at its first step in the second functional, once it is predicted to gain under 4 meV more in the first or 8 meV in the second, and that gain is counted. One that runs out of steps may have up to 50 meV left. The size correction (after Kumagai and Oba) uses a static permittivity taken as 42 to over 200 by axis. In our DFT code's perturbation theory with r²SCAN a polar vibration is imaginary, at 131i cm⁻¹, so the crystal has no static permittivity of its own, and that vibration is taken as real and very soft. Of three sites it is on the one that is lowest at a charge of −1, by 0.08 and 0.48 eV in PBEsol. Its other charges were started only there, and on another site its levels may differ. Of the seven sites that Nb has, only three were calculated.", "VASP then ran HSE06 on two of the defect's structures and on the perfect cell, with the atoms held. Those are the states that were stable in r²SCAN or might become so, with any other spin that lay lowest in PBEsol but that neither of the two could hold, and the hybrid hasn't tested any other charge. The valence-band top is the perfect cell's highest level, moved by r²SCAN's step from its k-point to the true top, and the gap of 2.0 eV is HSE06's by our DFT code.", "The study in r²SCAN has these doubts. A hole traps itself beside it by 0.49 eV, and in the perfect crystal by 0.36 eV, so the defect hardly binds it, and the energy and levels at a charge of 0 aren't counted. The hybrid ran only on its structures, so a level beside a charge of 0 isn't settled here either.", "As the Fermi level rises through the gap, the defect's charge seems to go from 0 to −1. (0/−1) isn't settled: at a charge of 0, the study in r²SCAN, with self-interaction taken out, traps its hole, and the hybrid binds it less than that study does, and by under 0.6 eV if at all, on a structure from that study. It isn't known whether the defect can turn positive.", "Counting from the valence-band top, the study from r²SCAN's energies, in the same gap, has (0/−1) at 0.49 eV. That study's energy at a charge of 0 isn't plain r²SCAN's, whose self-interaction tends to spread a carrier. The trapped hole's energy is taken from its orbital, as calculated in the same structure without that carrier. Not all of that study's levels are settled.", "At a charge of −1, it has 4 O at 1.74 to 1.99 Å, where Nb had 4 O at 1.78 to 2.00 Å.", "With self-interaction taken out, the study in r²SCAN traps a hole 0.49 eV from the valence-band top, at a charge of 0. Methods can differ by half an eV or more on such a carrier, even on one structure.", "These further numbers aren't settled. A state at a charge of 0 isn't counted, since a carrier is bound less than in r²SCAN with its self-interaction taken out. If it is counted, then by HSE06's own states, at 0 and −1, (0/−1) lies 0.09 eV above the valence-band top. The energy of so spread a hole depends on the cell. At its one k-point, the perfect crystal's highest filled level lies 0.07 eV below the valence-band top, and the hole gains up to 0.07 eV by exchange with itself.", "No starting structure put a second hole into the first one's distortion, so a state with two may lie lower than any here, which would deepen its level or add one."], "on_the_method": {"known_error": "Only two deep acceptors' levels were checked, which were 0.06 and 0.13 eV deeper than measured."}}, "run_times": {"this_property": ["Our DFT code, r²SCAN single point (47 atoms, 20 k-points): 11 s on 16 vCPUs (AMD EPYC).", "Our DFT code, HSE06 single point with band energies (47 atoms, 20 k-points, bands at 3 k-points): 8.5 min on 32 vCPUs (Intel Xeon).", "Our DFT code, r²SCAN single point with band energies (47 atoms, 40 k-points, bands at 4 k-points): 11 s on 16 vCPUs (AMD EPYC).", "Our DFT code, r²SCAN DFPT Γ-point phonons, permittivity and Born charges with their ground state (47 atoms, 40 k-points, further k-points of its own for the field's response): 9.4 min on 16 vCPUs (AMD EPYC).", "pydefect, finite-size charge corrections, 17 runs: 2 to 5 s each on 4 vCPUs, summing to 58 s.", "Its runs, timed or not, include those on the perfect crystal, and the semilocal search for the defect's structures."]}}